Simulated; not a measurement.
{"formula": "ScPdBi", "space_group": "F-43m", "property": "refractive index and optical absorption", "method": {"name": "r²SCAN by independent particles, moved to HSE06's gap, without excitons, local fields, phonons or spin–orbit coupling", "program": "dft", "known_error": "In our tests on 54 crystals with direct gaps over 1.2 eV, it missed the refractive index measured below the gap by 3% on average, while Abbe numbers were about a quarter too high, and absorption near the edge was often only half the measured."}, "notes": ["The onsets share the error of HSE06's gap. In our tests on nine compounds of Pd, Pt or Ir without moments, none an oxide, fluoride or chloride, HSE06 missed the measured gap by 0.3 eV on average, either way.", "The remaining notes are on the crystal's structure and ground state.", "The ground state's two gaps alone don't show whether spin–orbit coupling has inverted the bands.", "Without spin–orbit coupling, the gap in r²SCAN of a compound of Pb, Bi or Po can be far wider than the real one, as it is in PbTe and Bi₂Te₃."], "caution": "Some of these results are doubtful; see the notes after them.", "structure": {"cell": {"a": 6.469}, "sites": [["Sc", "4a", 0, 0, 0], ["Pd", "4c", 0.25, 0.25, 0.25], ["Bi", "4b", 0.5, 0.5, 0.5]], "relaxed_in": "r²SCAN", "starting_structure": "a calculated one from the Materials Project"}, "values": {"refractive_index_at_long_wavelengths": 4.67, "electronic_permittivity": 21.9, "refractive_index_at_589_nm": 4.46, "abbe_number": null, "onset_of_direct_absorption_at_1_per_μm_eV": 0.59, "onset_above_band_gap_eV": 0.24, "onset_of_direct_absorption_at_10_per_μm_eV": 1.01, "direct_absorption_at_589_nm_per_μm": 43, "efficiency_of_an_ideal_solar_cell_0.5_μm_thick_by_direct_absorption_percent": 6.4}, "ground_state": {"method": "r²SCAN", "program": "dft", "energy_above_hull_meV_per_atom": 0, "magnetic_order": "none"}, "notes_on_the_results": {"notes": ["Every transition is moved up by 0.04 eV, which makes the least direct gap 0.58 eV, as in HSE06. The band gap in HSE06 is 0.35 eV, and without phonons nothing is absorbed between the two.", "The transition across r²SCAN's least direct gap, at Γ, is allowed: its Kane energy 2|p|²/m is 3.75 eV, as a mean over polarisations. That is summed over the 3 transitions within about 0.03 eV of the lowest.", "Up to 8 eV, the mean ε₂, smoothed, has peaks of 24 at 2.6 eV, 16 at 3.9 eV, 12 at 5.2 eV and 9.8 at 6.1 eV.", "Light of 589 nm lies above the direct gap, so the index there is the real part of a complex one, which we haven't tested and which can change fast with the wavelength. The index doesn't rise from 656 nm to 486, where it is 4.56 and 4.28, so it has no Abbe number.", "Sunlight (AM1.5G) offers 67.9 mA/cm² above the band gap of 0.35 eV, of which a film 500 nm thick on a mirror, with no reflection at its front, absorbs 62.7 by direct transitions. With only the radiative loss of a perfect absorber with that gap, a film's efficiency would be 6.4%.", "Spin–orbit coupling, which is left out, narrows the band gap by 0.12 eV, but hardly changes the least direct one. A solar cell's efficiency could be far from this one.", "Spin–orbit coupling may invert these bands, which would make this spectrum's edge false."]}, "run_times": {"this_property": ["HSE06 single point (3 atoms, 6×6×6 k-mesh): 8 s on 16 vCPUs (Intel Xeon 6975P-C).", "HSE06 single point with band energies (3 atoms, 6×6×6 k-mesh, bands at 2 k-points): 14 s on 16 vCPUs (Intel Xeon 6975P-C).", "r²SCAN single point with independent-particle optics, 2 runs (3 atoms, 8×8×8 k-mesh): 6 s (1 k-point for the optics, 16 empty bands) and 15 s (24 empty bands) on 4 vCPUs (AMD EPYC).", "Together these used 7.3 vCPU-minutes."]}}